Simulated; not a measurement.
{"formula": "LaFe4Sb12", "space_group": "Im-3", "property": "relaxed structure and ground state", "method": {"name": "B3LYP", "program": "dft", "in_general": "The crystal is relaxed with density functional theory in a plane-wave PAW code, using B3LYP, a hybrid functional that was fitted to molecules, with a fifth of exact exchange, with spin. DFT starts from a learned potential's guess (PET-MAD or PET-OMat) where that lies near the starting structure, and from the starting structure too where the guess goes far. A few collinear magnetic orders are tried wherever a moment survives, and the relaxation keeps the starting symmetry unless such an order lowers it. All this is at 0 K, for perfectly ordered crystals, without zero-point energy, spin–orbit coupling, a Hubbard U or long-range dispersion forces. Here r²SCAN relaxes each crystal first and searches its magnetic orders. B3LYP then relaxes it again on a coarser k-mesh, and its energy is corrected to the usual mesh by the change that r²SCAN shows between the two. In HSE06, where we tested it, that leaves an error of about 2 meV per atom in an insulator, and up to 20 in a metal. Where both functionals give a crystal no moments and a gap of over 0.15 eV, and r²SCAN shows that the coarser mesh displaces its structure, that is corrected in the same way.", "caveats": ["In a magnetic alloy or element, B3LYP has several states of the d orbitals, and one of lower symmetry may lie below this one. In our tests in HSE06 one did in four of eight such metals, by 0.04 to 0.21 eV per atom. Opposed spins can themselves lower the symmetry and reach such a state, so the difference between the two orders may be off by as much."]}, "notes": ["In a magnetic alloy or element, B3LYP has several states of the d orbitals, and one of lower symmetry may lie below this one. In our tests in HSE06 one did in four of eight such metals, by 0.04 to 0.21 eV per atom. Opposed spins can themselves lower the symmetry and reach such a state, so the difference between the two orders may be off by as much.", "B3LYP began from r²SCAN's result, and ran on a coarser k-mesh. Its energy is corrected to the usual mesh by the change that r²SCAN shows between the two, which in a metal leaves it uncertain by 5 to 20 meV per atom."], "caution": "Some of these results are doubtful; see the notes after them.", "structure": {"cell": {"a": 9.44}, "sites": [["La", "2a", 0, 0, 0], ["Fe", "8c", 0.25, 0.25, 0.25], ["Sb", "24g", 0, 0.157, 0.3375]], "relaxed_in": "B3LYP", "starting_structure": "a calculated one from the Materials Project", "before_relaxation": {"space_group": "Im-3", "cell": {"a": 9.139}, "sites": [["La", "2a", 0, 0, 0], ["Fe", "8c", 0.25, 0.25, 0.25], ["Sb", "24g", 0, 0.1626, 0.3357]]}}, "values": {"volume_Å3_per_atom": 24.74, "density_g_per_cm3": 7.2, "band_gap_eV": 0.0, "magnetic_order": "antiferromagnetic", "net_spin_moment_μB_per_formula_unit": 0.0, "largest_atomic_spin_moment_μB": 2.08}, "notes_on_the_results": {"notes": ["Relaxed LaFe₄Sb₁₂: space group Im-3, 17 atoms in the primitive cell, 24.74 Å³ per atom, 7.20 g/cm³", "Neighbours: La has 12 Sb at 3.51 Å [distorted icosahedron]. Fe has 6 Sb at 2.65 Å [octahedron, angles 85 to 95°]. Sb has 2 Fe at 2.65 Å (126° apart), 2 Sb at 2.96 and 3.07 Å and 1 La at 3.51 Å.", "Elemental Sb couldn't be calculated in B3LYP, so there is no formation energy.", "Magnetism: antiferromagnetic, with no net moment. Spins are opposed in all of the Fe–Fe pairs at 4.72 Å and in none at 6.67 Å. The spins form alternating (111) layers, 2.7 Å apart. The moments within atomic spheres, whose radii are about 0.4 of each atom's shortest bond and so grow with it, are Fe 2.08 and −2.04 μB. r²SCAN searched the magnetic orders from ten collinear starts, and its best with opposed spins was then relaxed in B3LYP, as were parallel spins. In B3LYP it lies 87 meV per Fe below them, give or take 85 on these k-meshes. In r²SCAN itself, the best order with opposed spins lies 16.5 meV per Fe below parallel spins.", "r²SCAN had relaxed the crystal to 22.70 Å³ per atom.", "Band gap (B3LYP): none, so it is a metal. The run keeps the crystal's symmetry, so it would miss a gap that needs orbitals or charges to order."]}, "run_times": {"this_calculation": ["r²SCAN single point, 8 runs: from 12 s (17 atoms, 5×5×5 k-mesh, light settings) to 50 s (34 atoms, 2×2×2 k-mesh, spin-polarised) on 4 vCPUs (AMD EPYC), summing to 2.8 min.", "r²SCAN single point, 13 runs (spin-polarised): from 9 s (17 atoms, 5×5×5 k-mesh, light settings) to 37 s (34 atoms, 108 k-points) on 16 vCPUs (AMD EPYC), summing to 4.6 min.", "r²SCAN relaxation, 4 runs (spin-polarised): from 12 s (17 atoms, 5×5×5 k-mesh, 4 steps) to 45 s (34 atoms, 54 k-points, 6 steps) on 16 vCPUs (AMD EPYC), summing to 89 s.", "r²SCAN single point (17 atoms, 5×5×5 k-mesh, spin-polarised, light settings): 31 s on 16 vCPUs (AMD EPYC).", "B3LYP single point, 2 runs (34 atoms, 2×2×2 k-mesh, spin-polarised): 22 to 28 min each on 32 vCPUs (AMD EPYC).", "B3LYP single point, 4 runs (17 atoms, 16 k-points, spin-polarised): 3.8 to 6.2 min each on 16 vCPUs, summing to 20 min.", "B3LYP relaxation (34 atoms, 2×2×2 k-mesh, spin-polarised, 6 steps): 40 min on 32 vCPUs (AMD EPYC).", "B3LYP relaxation (17 atoms, 16 k-points, spin-polarised, 6 steps): 13 min on 16 vCPUs (AMD EPYC).", "Together these used 59 vCPU-hours."]}}